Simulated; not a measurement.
{"formula": "CuCoPtS4", "space_group": "Imma", "property": "Seebeck coefficient against doping and temperature", "of": {"carriers": "electrons"}, "method": {"name": "Boltzmann equation at a constant relaxation time, on HSE06's bands with spin–orbit coupling", "program": "The DFT code and BoltzTraP2 26.3.1", "known_error": "In our tests on 16 doped crystals with gaps under 1 eV in r²SCAN, it missed 66 measured coefficients by 20 μV/K in the median, and nine in ten by under 70. Our tests had bands that were fitted to HSE06's levels at fewer k-points."}, "notes": ["Each mass is that of one parabolic band with as many electrons and the same conductivity or Seebeck coefficient. Those are of the electrons alone, and count the undoped crystal's own among them.", "The values without an axis are for grains of all orientations side by side.", "While one sign of carrier conducts, the coefficient depends on how the relaxation time changes with energy, and not on its length. The second set of values has scattering in proportion to the density of states, which in doped crystals missed measurements by more, nearly always falling short, and sometimes had the wrong sign.", "Doping only moves the Fermi level in the static crystal's bands, which is crude at 10²¹ per cm³. Phonon drag and polarons are left out, and whether the crystal can be so doped or so heated isn't calculated.", "The remaining notes are on the crystal's structure and ground state.", "r²SCAN puts Cu's and Ag's filled d levels too high, so such a compound's gap is typically 0.6 to 1.1 eV too narrow, and can close."], "caution": "Some of these results are doubtful; see the notes after them.", "structure": {"cell": {"a": 6.775, "b": 6.952, "c": 9.717}, "sites": [["Cu", "4e", 0, 0.25, 0.6305], ["Co", "4c", 0.25, 0.25, 0.25], ["Pt", "4a", 0, 0, 0], ["S", "8h", 0, 0.0297, 0.2445], ["S", "8i", 0.2369, 0.25, 0.0171]], "relaxed_in": "r²SCAN", "starting_structure": "a calculated one from the Alexandria database"}, "values": {"net_doping_per_cm3": [1e+18, 1e+19, 1e+20, 1e+21], "seebeck_coefficient_microvolt_per_K": {"300 K": [-518, -323, -151, -51], "600 K": [-628, -430, -242, -97], "900 K": [-676, -495, -302, -136]}, "seebeck_coefficient_with_scattering_by_density_of_states_microvolt_per_K": {"300 K": [-451, -258, -93, -20], "600 K": [-552, -355, -170, -43], "900 K": [-604, -415, -224, -69]}, "seebeck_coefficient_by_axis_microvolt_per_K": {"a": {"300 K": [-517, -322, -151, -50], "600 K": [-627, -430, -241, -95], "900 K": [-672, -494, -300, -135]}, "b": {"300 K": [-516, -321, -148, -51], "600 K": [-625, -428, -239, -97], "900 K": [-676, -494, -301, -137]}, "c": {"300 K": [-520, -325, -153, -52], "600 K": [-631, -434, -245, -97], "900 K": [-679, -497, -303, -135]}}, "conductivity_over_relaxation_time_1e18_per_ohm_m_s": {"300 K": [0.058, 0.58, 5.6, 46], "600 K": [0.053, 0.53, 5.1, 44], "900 K": [0.05, 0.48, 4.7, 42]}, "conductivity_over_relaxation_time_by_axis_1e18_per_ohm_m_s": {"a": {"300 K": [0.057, 0.56, 5.4, 45], "600 K": [0.051, 0.51, 5.0, 43], "900 K": [0.048, 0.46, 4.6, 40]}, "b": {"300 K": [0.063, 0.62, 5.9, 47], "600 K": [0.056, 0.55, 5.4, 46], "900 K": [0.052, 0.5, 4.9, 43]}, "c": {"300 K": [0.056, 0.55, 5.4, 47], "600 K": [0.052, 0.51, 5.1, 45], "900 K": [0.049, 0.47, 4.7, 42]}}, "undoped_seebeck_coefficient_microvolt_per_K": {"600 K": -583, "900 K": -391}, "undoped_seebeck_coefficient_with_scattering_by_density_of_states_microvolt_per_K": {"600 K": -768, "900 K": -530}, "undoped_seebeck_coefficient_by_axis_microvolt_per_K": {"a": {"600 K": -436, "900 K": -331}, "b": {"600 K": -685, "900 K": -428}, "c": {"600 K": -640, "900 K": -415}}, "undoped_conductivity_over_relaxation_time_1e18_per_ohm_m_s": {"600 K": 0.00012, "900 K": 0.01}, "undoped_conductivity_over_relaxation_time_by_axis_1e18_per_ohm_m_s": {"a": {"600 K": 0.00013, "900 K": 0.011}, "b": {"600 K": 0.00012, "900 K": 0.011}, "c": {"600 K": 0.00011, "900 K": 0.01}}, "undoped_carriers_of_each_sign_per_cm3": {"600 K": 1700000000000000.0, "900 K": 1.6e+17}, "fermi_level_above_the_conduction_band_bottom_eV": {"300 K": [-0.09, -0.03, 0.06, 0.24], "600 K": [-0.24, -0.12, 0.01, 0.22], "900 K": [-0.42, -0.24, -0.05, 0.19]}, "conductivity_mass_in_electron_masses": {"300 K": [0.48, 0.49, 0.51, 0.61], "600 K": [0.53, 0.53, 0.55, 0.64], "900 K": [0.59, 0.59, 0.6, 0.68]}, "seebeck_mass_in_electron_masses": {"300 K": [1.2, 1.2, 1.3, 1.7], "600 K": [1.4, 1.4, 1.5, 1.7], "900 K": [1.6, 1.6, 1.6, 1.8]}, "highest_power_factor_over_relaxation_time_1e10_W_per_m_K2_s": {"300 K": 13, "600 K": 42, "900 K": 77}, "doping_at_that_power_factor_per_cm3": {"300 K": 2e+20, "600 K": 7e+20, "900 K": 1e+21}, "seebeck_coefficient_at_that_power_factor_microvolt_per_K": {"300 K": -102, "600 K": -116, "900 K": -136}, "gap_of_these_bands_eV": 1.17}, "ground_state": {"method": "r²SCAN", "program": "dft", "energy_above_hull_meV_per_atom": 0, "magnetic_order": "none"}, "notes_on_the_results": {"notes": ["HSE06's levels were calculated at every k-point. A rough fit to them, from r²SCAN's bands, served only to choose the first of those k-points.", "The bands have a gap of 1.17 eV, against a gap of 0.67 eV in r²SCAN with spin–orbit coupling.", "Within 0.3 eV of their bottom, the conduction bands have minima at a point near k = (0.46, 0.54, 0) (3 valleys), at the zone-boundary point k = (0, 0, 1) (one valley, 0.06 eV higher) and at the zone-boundary point k = (0, 0, 1) (one valley, 0.18 eV higher). Here k is in the reciprocal axes of the conventional cell. Valleys with a barrier of under 15 meV between them count as one. Where two bands cross, the interpolation can make the crossing look like a valley.", "The sums count the calculated bands' states within 1.2 eV of the band edges, with BoltzTraP2's limit on the Fermi function's argument (fd._FD_XMAX) set to 60. For the second set, our script finds the mean squared velocity at each energy in bins of 0.005 meV, on up to eight randomly shifted k-meshes.", "BoltzTraP2 interpolated the bands from 258 k-points that symmetry leaves distinct, and misses further points near the edges by about 2 meV. As a check, the sums were repeated with those further points in the interpolation, with other random shifts. That changes the given tables of Seebeck coefficients and conductivities by 4% or less, with a coefficient's size taken as at least 86 μV/K and at most 500.", "The undoped crystal's own electrons and holes change the coefficient by 10 μV/K or more up to 10¹⁸ per cm³ at 900 K, and the second set's often at heavier doping and lower temperature too. Those values hang on the gap, and on giving electrons and holes the same relaxation time.", "The undoped values hang on the gap, and the coefficient above all on the assumption that electrons and holes have the same relaxation time. At 600 K they hold only for a perfect crystal, since a real one's defects can outnumber so few carriers. At 300 K so few carriers cross the gap that they aren't given.", "The highest power factor is sought among the dopings of 10¹⁷ to 10²¹ per cm³ that give the coefficient the carriers' own sign, and leave the Fermi level within 0.5 eV of the gap. At 900 K it is still rising at one of those limits."]}, "run_times": {"this_property": ["r²SCAN+SOC single point with band energies, 9 runs (14 atoms, 72 k-points): from 9 s (bands at 5 k-points) to 47 s (bands at 94 k-points) on 16 vCPUs (AMD EPYC), summing to 3.9 min.", "Gaussian-process model of a hybrid's correction to the bands, 5 runs: 1 to 3 s each on 4 vCPUs, summing to 9 s.", "HSE06+SOC single point with band energies, 4 runs (14 atoms, 16 k-points, light settings): from 83 s (bands at 12 k-points) to 2.3 min (bands at 18 k-points) on 16 vCPUs (AMD EPYC), summing to 7.0 min.", "HSE06+SOC single point with band energies, 6 runs (14 atoms, 16 k-points, light settings): from 2.0 min (bands at 3 k-points) to 36 min (bands at 99 k-points) on 16 vCPUs (Intel Xeon), summing to 1.7 h.", "BoltzTraP2, band interpolation and Boltzmann transport, 2 runs (14 atoms, 11 bands): 19 s (258 irreducible k-points) and 20 s (298 irreducible k-points) on 4 vCPUs (Intel Xeon).", "BoltzTraP2, band interpolation and search for valleys (14 atoms, 11 bands, 258 irreducible k-points): 4 s on 4 vCPUs (Intel Xeon).", "Together these used 30 vCPU-hours."]}}